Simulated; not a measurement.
{"material": "amorphous Al₀.₈Si₀.₂N₁.₀₇ on monolayer WSe₂", "family": "amorphous insulators on monolayer channels", "design": {"channel": "WSe2", "host": "Al", "guest": "Si", "share": 0.2, "nitrogen": 1}, "what": "one periodic stack of amorphous Al₀.₈Si₀.₂N₁.₀₇ and monolayer WSe₂, with two interfaces", "formula": "Al64W12H8N88Se24Si16", "method": "A stack is periodic, with one perfect trigonal prismatic sheet of 12 formula units between the two faces of a film of the insulator. The film was melted and quenched alone by the learned potential PET-MAD, with every mass set to 25 u, and four hydrogens on each face, which extra anions balance (two H₂O in an oxide). Restraints kept it within 21 Å, the anions apart, and each hydrogen on an anion near its face. That potential, with D3's dispersion, laid the sheet on the film and set the stack's height. Then r²SCAN+rVV10 relaxed its atoms for up to about eight steps at Γ, and r²SCAN at one other k-point lined up the sheet and the film's middle by the potentials at their atoms. The insulator's edges are medians over 6 cells of the glass alone, which PET-MAD quenched and r²SCAN relaxed. They are from PBE0 with 1/ε∞ of exact exchange, in one snapshot of PET-MAD's zero-point and 300 K vibrations. The sheet is cut from the 2H crystal, as r²SCAN+rVV10 relaxes that. Its edges are the free sheet's in HSE06, each moved as spin–orbit coupling moves r²SCAN's. The code is our DFT code, but for the crystal, the spin–orbit shifts and the glass's ε∞, which are VASP's.", "check_against_measurements": {"summary": "This method failed its check, against 20 barriers for holes by photoemission on MoS₂ and WS₂ of one or more layers. A change of insulator was 1.31 eV off (root mean square), where 0.5 was allowed and predicting no change gives 1.28. The values were 1.0 eV off, and the worst, one each of TiO₂ and ZnO, 2.5 eV. Three changes of channel on silica were 0.95 eV off, against 0.57. Six conduction edges by internal photoemission were from 0.4 eV too low to 1.4 eV too high. These figures are from before hydrogen was tethered to the anions in the melt. The channel's gap, which the barrier for electrons subtracts, is unchecked, as are the density, the permittivity and the bonds.", "properties": {}}, "caveats": ["The barriers rest on the dipoles of the film's faces, which the potential and the assumed amount of hydrogen set, and the standard errors leave that out. The potential feels no long-range field, and nothing keeps a film unpolarised. So a stack's barriers are for the film's middle, between faces whose own can differ by 2 eV. An insulator that is grown on a sheet may meet it quite differently, and its screening of the sheet's gap isn't included.", "A stack has a gap if r²SCAN gives it over 0.3 eV at its one k-point. The others are averaged in, and the mean is unsound if they are the majority.", "By our own rule, a cell is partly crystallised if its cations' strongest Bragg peak is over half a perfect crystal's. Glassy ones have 0.15 to 0.4 of it, and some lie between.", "The hybrid's gaps of these glasses can miss those of real films by about 2 eV either way. Silica's is 9.9 eV against a measured 8.9 (Afanas'ev and Stesmans, 2000).", "The quick quench leaves defects in some films, such as molecules of water, or silicon with under four anions."], "this_stack": {"electron_barrier_ev": 1.55, "hole_barrier_ev": 0.871, "r2scan_gap_at_one_k_point_ev": 1.369}, "mean_of_all_stacks": {"electron_barrier_ev": 1.267, "hole_barrier_ev": 1.153, "percent_with_a_gap": 100.0}, "partly_crystallised": false, "strongest_bragg_peak_of_the_cations": 0.259, "closest_pair_across_without_hydrogen": {"atoms": "Se–Al", "angstrom": 2.67}, "hydrogens_on_no_anion": 0, "oxygens_with_two_or_more_hydrogens": 0, "silicons_with_under_four_anions": 1, "quench_ps": 14.4, "structure_from_learned_potential": {"lattice_angstrom": [[11.424, 0.0, 0.0], [-5.712, 9.894, 0.0], [0.0, 0.0, 26.832]], "sites_fractional": [["W", 0.2158, 0.7234, 0.0658], ["Se", 0.885, 0.3932, 0.0061], ["Se", 0.8826, 0.3916, 0.1295], ["W", 0.3843, 0.0593, 0.0661], ["Se", 0.0494, 0.7233, 0.004], ["Se", 0.0517, 0.725, 0.1289], ["W", 0.2199, 0.2251, 0.0673], ["Se", 0.8866, 0.892, 0.005], ["Se", 0.8846, 0.8907, 0.1272], ["W", 0.3847, 0.5581, 0.0663], ["Se", 0.0549, 0.2296, 0.0067], ["Se", 0.051, 0.2244, 0.129], ["W", 0.5504, 0.8904, 0.0655], ["Se", 0.2166, 0.5566, 0.0043], ["Se", 0.219, 0.5591, 0.1285], ["W", 0.5504, 0.3902, 0.0662], ["Se", 0.2184, 0.0591, 0.0046], ["Se", 0.2182, 0.0577, 0.129], ["W", 0.7163, 0.7239, 0.0658], ["Se", 0.3842, 0.3909, 0.0043], ["Se", 0.3859, 0.3922, 0.1288], ["W", 0.8859, 0.0591, 0.0659], ["Se", 0.5504, 0.7239, 0.0035], ["Se", 0.5512, 0.7256, 0.1282], ["W", 0.7166, 0.2263, 0.0667], ["Se", 0.3826, 0.8908, 0.0042], ["Se", 0.3835, 0.8915, 0.1266], ["W", 0.8836, 0.5587, 0.0672], ["Se", 0.5507, 0.2237, 0.0032], ["Se", 0.5498, 0.2242, 0.1289], ["W", 0.053, 0.8917, 0.0663], ["Se", 0.717, 0.5574, 0.0046], ["Se", 0.7155, 0.5576, 0.1286], ["W", 0.0509, 0.3932, 0.0676], ["Se", 0.7175, 0.0601, 0.0053], ["Se", 0.7189, 0.0587, 0.127], ["N", 0.3111, 0.0443, 0.7644], ["N", 0.843, 0.9364, 0.2464], ["Al", 0.9555, 0.5826, 0.5466], ["N", 0.7598, 0.323, 0.4508], ["Al", 0.6805, 0.1186, 0.2662], ["N", 0.339, 0.0831, 0.8737], ["N", 0.8797, 0.3697, 0.5495], ["Al", 0.8565, 0.7891, 0.2761], ["Al", 0.3258, 0.2139, 0.4751], ["N", 0.4456, 0.448, 0.609], ["N", 0.2418, 0.4285, 0.381], ["Si", 0.2636, 0.7871, 0.3643], ["Al", 0.4791, 0.2972, 0.568], ["N", 0.3935, 0.6409, 0.5535], ["N", 0.9938, 0.8957, 0.7817], ["Si", 0.4345, 0.0305, 0.5278], ["N", 0.9472, 0.3969, 0.3755], ["Si", 0.5156, 0.6201, 0.5874], ["Al", 0.6171, 0.7847, 0.7441], ["Al", 0.2281, 0.5963, 0.5801], ["Si", 0.7749, 0.326, 0.6882], ["N", 0.6853, 0.209, 0.8612], ["Al", 0.1366, 0.5134, 0.3915], ["N", 0.1602, 0.1724, 0.6011], ["N", 0.4382, 0.9538, 0.584], ["N", 0.204, 0.4124, 0.6825], ["N", 0.5251, 0.4963, 0.3653], ["Al", 0.6267, 0.4736, 0.7402], ["N", 0.2427, 0.6758, 0.6406], ["N", 0.3005, 0.0187, 0.2605], ["N", 0.2715, 0.7316, 0.2408], ["Al", 0.9813, 0.3781, 0.7767], ["Al", 0.4664, 0.8368, 0.4502], ["Al", 0.3932, 0.9202, 0.2626], ["N", 0.4364, 0.1927, 0.6272], ["Al", 0.4852, 0.3211, 0.3708], ["N", 0.0633, 0.086, 0.9048], ["Al", 0.2317, 0.3535, 0.6154], ["Al", 0.3157, 0.6352, 0.2896], ["N", 0.9332, 0.4412, 0.66], ["N", 0.3494, 0.4961, 0.2824], ["Si", 0.0797, 0.2524, 0.7083], ["Al", 0.5072, 0.8397, 0.561], ["Al", 0.6707, 0.7812, 0.4834], ["N", 0.0834, 0.3993, 0.4587], ["N", 0.6672, 0.652, 0.7499], ["N", 0.777, 0.4518, 0.8997], ["N", 0.9607, 0.1963, 0.6558], ["Al", 0.2471, 0.0804, 0.3904], ["N", 0.0697, 0.2871, 0.7707], ["N", 0.6928, 0.4235, 0.6831], ["N", 0.3032, 0.1975, 0.3337], ["N", 0.526, 0.331, 0.2758], ["Al", 0.7034, 0.7818, 0.8652], ["Al", 0.4189, 0.5309, 0.4031], ["N", 0.7663, 0.9431, 0.9005], ["N", 0.5363, 0.97, 0.8882], ["Al", 0.997, 0.7888, 0.3532], ["N", 0.6081, 0.5822, 0.8618], ["Al", 0.9579, 0.031, 0.4497], ["Al", 0.4961, 0.3529, 0.6608], ["N", 0.6989, 0.6392, 0.2897], ["Al", 0.9107, 0.2918, 0.4339], ["Si", 0.9631, 0.7918, 0.8307], ["Al", 0.516, 0.6016, 0.8091], ["N", 0.5714, 0.7777, 0.6207], ["Si", 0.8428, 0.3508, 0.88], ["N", 0.1867, 0.8939, 0.3659], ["N", 0.7901, 0.3052, 0.2741], ["Al", 0.4053, 0.2412, 0.7736], ["N", 0.145, 0.9001, 0.6148], ["N", 0.6798, 0.3889, 0.3576], ["N", 0.1264, 0.6211, 0.5314], ["Al", 0.5071, 0.0777, 0.6395], ["Al", 0.7326, 0.0841, 0.8976], ["Al", 0.2173, 0.3368, 0.32], ["Al", 0.9059, 0.2865, 0.3197], ["Al", 0.3624, 0.4881, 0.7212], ["Si", 0.7015, 0.09, 0.7206], ["N", 0.3337, 0.5041, 0.7914], ["Al", 0.5073, 0.1171, 0.8866], ["N", 0.442, 0.3774, 0.7217], ["Si", 0.9732, 0.8091, 0.6303], ["N", 0.9558, 0.44, 0.8347], ["Al", 0.1079, 0.678, 0.2732], ["Al", 0.873, 0.714, 0.4495], ["Al", 0.7066, 0.5701, 0.3506], ["Al", 0.4378, 0.5616, 0.4994], ["Si", 0.4034, 0.1663, 0.2905], ["Al", 0.0509, 0.2438, 0.9055], ["N", 0.8075, 0.2715, 0.7456], ["N", 0.7079, 0.9458, 0.7085], ["Al", 0.2132, 0.7383, 0.4815], ["Al", 0.0205, 0.6069, 0.8065], ["N", 0.1271, 0.4103, 0.581], ["Al", 0.737, 0.5769, 0.542], ["Al", 0.8282, 0.4526, 0.3986], ["Al", 0.5151, 0.5022, 0.2895], ["N", 0.3487, 0.8283, 0.7978], ["N", 0.1115, 0.5688, 0.7535], ["Al", 0.1227, 0.5355, 0.6852], ["Al", 0.9038, 0.0473, 0.3094], ["N", 0.4241, 0.1904, 0.4227], ["N", 0.21, 0.3346, 0.8746], ["N", 0.5838, 0.0512, 0.7696], ["N", 0.8697, 0.643, 0.3879], ["Al", 0.1438, 0.9536, 0.2956], ["Al", 0.8672, 0.7401, 0.7461], ["N", 0.8798, 0.6484, 0.594], ["N", 0.3626, 0.8965, 0.4884], ["Al", 0.0528, 0.4241, 0.5215], ["N", 0.5934, 0.7916, 0.8142], ["Al", 0.8571, 0.5617, 0.6551], ["Si", 0.9158, 0.9496, 0.9057], ["Si", 0.5759, 0.0085, 0.3496], ["N", 0.0301, 0.2302, 0.308], ["N", 0.5518, 0.99, 0.2283], ["Si", 0.0298, 0.0902, 0.6429], ["N", 0.4323, 0.6813, 0.7217], ["Al", 0.7157, 0.5009, 0.8423], ["N", 0.4066, 0.9228, 0.6793], ["Al", 0.4025, 0.959, 0.7444], ["Al", 0.5255, 0.9077, 0.8204], ["N", 0.575, 0.0127, 0.4143], ["Si", 0.7264, 0.3149, 0.5163], ["N", 0.1722, 0.6342, 0.3286], ["Al", 0.6684, 0.2325, 0.7942], ["Al", 0.5724, 0.1717, 0.4376], ["N", 0.8765, 0.8006, 0.88], ["N", 0.42, 0.8589, 0.3304], ["N", 0.8686, 0.6048, 0.4949], ["N", 0.8678, 0.6304, 0.8021], ["N", 0.9086, 0.9217, 0.6288], ["Al", 0.6975, 0.0547, 0.4738], ["Si", 0.6576, 0.3105, 0.3015], ["N", 0.0131, 0.763, 0.2799], ["N", 0.6443, 0.3906, 0.5422], ["N", 0.6132, 0.8951, 0.5056], ["N", 0.6015, 0.3546, 0.7942], ["N", 0.9318, 0.7237, 0.6864], ["Al", 0.1431, 0.051, 0.7579], ["Al", 0.274, 0.9377, 0.8254], ["N", 0.5416, 0.1308, 0.3149], ["N", 0.6026, 0.1399, 0.5072], ["Al", 0.2509, 0.0815, 0.5961], ["Al", 0.1867, 0.3236, 0.4397], ["Al", 0.23, 0.1701, 0.8702], ["N", 0.245, 0.2111, 0.8011], ["Si", 0.2094, 0.3402, 0.8111], ["N", 0.1087, 0.7821, 0.845], ["N", 0.9754, 0.9328, 0.3272], ["N", 0.6767, 0.1634, 0.6669], ["N", 0.1032, 0.1164, 0.7021], ["Al", 0.4268, 0.7701, 0.6673], ["Al", 0.2978, 0.654, 0.7727], ["Al", 0.9547, 0.3271, 0.6126], ["N", 0.2458, 0.6998, 0.4192], ["N", 0.3548, 0.1336, 0.5325], ["Al", 0.2683, 0.8495, 0.6306], ["N", 0.6172, 0.6404, 0.5348], ["N", 0.894, 0.2467, 0.9091], ["N", 0.843, 0.8509, 0.4581], ["N", 0.869, 0.1235, 0.4528], ["N", 0.7382, 0.0598, 0.3227], ["N", 0.1493, 0.1314, 0.439], ["N", 0.498, 0.6826, 0.4447], ["Al", 0.7445, 0.8944, 0.6487], ["N", 0.3538, 0.3919, 0.4732], ["H", 0.5626, 0.9383, 0.2001], ["H", 0.7491, 0.9104, 0.2337], ["H", 0.2814, 0.7243, 0.2035], ["H", 0.9078, 0.9861, 0.2178], ["H", 0.5512, 0.5303, 0.8918], ["H", 0.8419, 0.5392, 0.9175], ["H", 0.4826, 0.8862, 0.9097], ["H", 0.1154, 0.7624, 0.8816]]}, "structure_after_r2scan": {"lattice_angstrom": [[11.424, 0.0, 0.0], [-5.712, 9.894, 0.0], [0.0, 0.0, 26.832]], "sites_fractional": [["W", 0.2254, 0.7379, 0.066], ["Se", 0.8942, 0.4086, 0.0051], ["Se", 0.8933, 0.4076, 0.1295], ["W", 0.3939, 0.074, 0.0665], ["Se", 0.0599, 0.7386, 0.0034], ["Se", 0.061, 0.7405, 0.1289], ["W", 0.2293, 0.2396, 0.0666], ["Se", 0.8949, 0.9051, 0.0048], ["Se", 0.8953, 0.9066, 0.1264], ["W", 0.3941, 0.5727, 0.0662], ["Se", 0.0643, 0.2443, 0.0056], ["Se", 0.0604, 0.2392, 0.1285], ["W", 0.5595, 0.9054, 0.0666], ["Se", 0.2268, 0.5722, 0.0037], ["Se", 0.2276, 0.572, 0.1283], ["W", 0.5612, 0.4061, 0.0662], ["Se", 0.2298, 0.0745, 0.0036], ["Se", 0.228, 0.0735, 0.1293], ["W", 0.7247, 0.7378, 0.0661], ["Se", 0.395, 0.4065, 0.0038], ["Se", 0.3952, 0.4065, 0.1288], ["W", 0.8943, 0.0745, 0.0652], ["Se", 0.5591, 0.7392, 0.0035], ["Se", 0.5598, 0.739, 0.129], ["W", 0.7272, 0.2411, 0.0666], ["Se", 0.3921, 0.9056, 0.0045], ["Se", 0.3916, 0.9058, 0.1277], ["W", 0.8929, 0.5742, 0.0668], ["Se", 0.5605, 0.2387, 0.0032], ["Se", 0.5605, 0.2398, 0.1292], ["W", 0.0645, 0.9076, 0.0657], ["Se", 0.7264, 0.573, 0.0039], ["Se", 0.7258, 0.573, 0.1292], ["W", 0.0599, 0.4078, 0.0669], ["Se", 0.7242, 0.0733, 0.0048], ["Se", 0.7292, 0.0741, 0.128], ["N", 0.3111, 0.0441, 0.7644], ["N", 0.8414, 0.9313, 0.2464], ["Al", 0.9527, 0.5776, 0.5467], ["N", 0.7573, 0.3193, 0.4503], ["Al", 0.6779, 0.114, 0.2661], ["N", 0.3381, 0.0827, 0.8738], ["N", 0.8775, 0.3648, 0.5496], ["Al", 0.854, 0.7845, 0.2768], ["Al", 0.323, 0.2099, 0.475], ["N", 0.444, 0.4458, 0.6093], ["N", 0.2378, 0.4226, 0.3809], ["Si", 0.2604, 0.7825, 0.3641], ["Al", 0.4783, 0.293, 0.568], ["N", 0.3919, 0.6375, 0.5539], ["N", 0.995, 0.8937, 0.7826], ["Si", 0.4308, 0.0268, 0.5274], ["N", 0.9452, 0.3929, 0.3751], ["Si", 0.5142, 0.6174, 0.5873], ["Al", 0.6164, 0.7831, 0.7444], ["Al", 0.2261, 0.5931, 0.5799], ["Si", 0.7738, 0.3238, 0.688], ["N", 0.6861, 0.208, 0.8609], ["Al", 0.1345, 0.5085, 0.3918], ["N", 0.1616, 0.1719, 0.6021], ["N", 0.4359, 0.9506, 0.5838], ["N", 0.2026, 0.4101, 0.6829], ["N", 0.521, 0.4906, 0.3647], ["Al", 0.6256, 0.4717, 0.74], ["N", 0.2418, 0.6725, 0.6406], ["N", 0.2969, 0.013, 0.2603], ["N", 0.2682, 0.7277, 0.2406], ["Al", 0.9808, 0.3778, 0.7766], ["Al", 0.4584, 0.8295, 0.4498], ["Al", 0.39, 0.9157, 0.2614], ["N", 0.4352, 0.19, 0.6276], ["Al", 0.4809, 0.315, 0.3706], ["N", 0.0648, 0.0869, 0.9077], ["Al", 0.2316, 0.3523, 0.6158], ["Al", 0.3163, 0.6365, 0.2903], ["N", 0.9315, 0.4393, 0.66], ["N", 0.3467, 0.4948, 0.2824], ["Si", 0.0783, 0.2502, 0.7085], ["Al", 0.5062, 0.837, 0.5612], ["Al", 0.6655, 0.7764, 0.4827], ["N", 0.0805, 0.3958, 0.4583], ["N", 0.6658, 0.6495, 0.7508], ["N", 0.7746, 0.4496, 0.9], ["N", 0.9598, 0.1938, 0.6557], ["Al", 0.2438, 0.0753, 0.3906], ["N", 0.0674, 0.2848, 0.7709], ["N", 0.6916, 0.421, 0.6833], ["N", 0.3023, 0.191, 0.3339], ["N", 0.5222, 0.3256, 0.275], ["Al", 0.7028, 0.7814, 0.8656], ["Al", 0.4149, 0.5233, 0.4037], ["N", 0.7666, 0.9438, 0.9013], ["N", 0.5356, 0.9696, 0.8876], ["Al", 0.9936, 0.7837, 0.3534], ["N", 0.608, 0.5821, 0.8622], ["Al", 0.9533, 0.0252, 0.4483], ["Al", 0.4944, 0.3507, 0.6607], ["N", 0.6955, 0.6347, 0.2897], ["Al", 0.9077, 0.2875, 0.4337], ["Si", 0.9628, 0.7896, 0.8318], ["Al", 0.5166, 0.5999, 0.8086], ["N", 0.5715, 0.7765, 0.6208], ["Si", 0.8423, 0.3499, 0.8804], ["N", 0.1836, 0.8889, 0.3661], ["N", 0.7868, 0.3005, 0.2736], ["Al", 0.4041, 0.2402, 0.7736], ["N", 0.1445, 0.8978, 0.6151], ["N", 0.6758, 0.3836, 0.3571], ["N", 0.1237, 0.6165, 0.5313], ["Al", 0.5055, 0.0746, 0.6393], ["Al", 0.7317, 0.0836, 0.8974], ["Al", 0.2124, 0.3356, 0.3191], ["Al", 0.9034, 0.2829, 0.3191], ["Al", 0.3605, 0.4856, 0.7215], ["Si", 0.6999, 0.087, 0.7208], ["N", 0.3329, 0.5025, 0.7916], ["Al", 0.5063, 0.116, 0.8849], ["N", 0.441, 0.3762, 0.7218], ["Si", 0.9724, 0.8077, 0.6303], ["N", 0.956, 0.4387, 0.8352], ["Al", 0.1052, 0.675, 0.2733], ["Al", 0.8681, 0.7079, 0.4491], ["Al", 0.7027, 0.5645, 0.3503], ["Al", 0.4342, 0.5571, 0.4994], ["Si", 0.4005, 0.1608, 0.2901], ["Al", 0.0492, 0.2438, 0.9064], ["N", 0.8068, 0.2701, 0.7455], ["N", 0.7094, 0.9443, 0.7091], ["Al", 0.2083, 0.7348, 0.4813], ["Al", 0.0204, 0.6057, 0.807], ["N", 0.1253, 0.407, 0.5812], ["Al", 0.7353, 0.5739, 0.5421], ["Al", 0.825, 0.447, 0.3975], ["Al", 0.5115, 0.4986, 0.2897], ["N", 0.3473, 0.8267, 0.7978], ["N", 0.1096, 0.5665, 0.7535], ["Al", 0.1211, 0.5329, 0.6849], ["Al", 0.9003, 0.0424, 0.3096], ["N", 0.4216, 0.1863, 0.4228], ["N", 0.2069, 0.3338, 0.8747], ["N", 0.5832, 0.0494, 0.7697], ["N", 0.8661, 0.6364, 0.3877], ["Al", 0.1416, 0.9499, 0.2963], ["Al", 0.8665, 0.7386, 0.7469], ["N", 0.8787, 0.6463, 0.5941], ["N", 0.3563, 0.8937, 0.4878], ["Al", 0.0511, 0.4207, 0.5214], ["N", 0.5927, 0.7902, 0.8145], ["Al", 0.8556, 0.5601, 0.6553], ["Si", 0.9164, 0.9507, 0.9058], ["Si", 0.5723, 0.0035, 0.3491], ["N", 0.0262, 0.2258, 0.3067], ["N", 0.5504, 0.9854, 0.2275], ["Si", 0.03, 0.0884, 0.643], ["N", 0.4316, 0.6788, 0.7219], ["Al", 0.7137, 0.4992, 0.8424], ["N", 0.4056, 0.9199, 0.6793], ["Al", 0.4011, 0.9573, 0.7443], ["Al", 0.5243, 0.9058, 0.8201], ["N", 0.5691, 0.0072, 0.4136], ["Si", 0.7244, 0.311, 0.5158], ["N", 0.169, 0.6302, 0.3287], ["Al", 0.6682, 0.2317, 0.7937], ["Al", 0.5699, 0.1678, 0.4374], ["N", 0.8769, 0.8013, 0.8807], ["N", 0.4161, 0.8537, 0.3294], ["N", 0.8665, 0.6009, 0.4948], ["N", 0.8671, 0.6288, 0.8031], ["N", 0.9084, 0.9208, 0.628], ["Al", 0.6926, 0.0484, 0.4725], ["Si", 0.6544, 0.3066, 0.3008], ["N", 0.0096, 0.7585, 0.2805], ["N", 0.6434, 0.3872, 0.5424], ["N", 0.6075, 0.8902, 0.5049], ["N", 0.6002, 0.353, 0.7943], ["N", 0.929, 0.7226, 0.6867], ["Al", 0.1423, 0.0498, 0.7582], ["Al", 0.2723, 0.9364, 0.8254], ["N", 0.5391, 0.1262, 0.3141], ["N", 0.599, 0.1358, 0.5065], ["Al", 0.2503, 0.0795, 0.5965], ["Al", 0.1826, 0.3181, 0.4395], ["Al", 0.2287, 0.1692, 0.8706], ["N", 0.244, 0.2101, 0.8015], ["Si", 0.2078, 0.3392, 0.8112], ["N", 0.1083, 0.779, 0.8459], ["N", 0.972, 0.928, 0.3279], ["N", 0.6754, 0.1604, 0.6669], ["N", 0.101, 0.1137, 0.7026], ["Al", 0.4255, 0.7668, 0.6673], ["Al", 0.2967, 0.6523, 0.7726], ["Al", 0.9523, 0.3239, 0.6122], ["N", 0.2472, 0.6969, 0.4194], ["N", 0.3528, 0.1309, 0.5328], ["Al", 0.2671, 0.8463, 0.6305], ["N", 0.614, 0.6358, 0.5346], ["N", 0.892, 0.2474, 0.9118], ["N", 0.8379, 0.8449, 0.4573], ["N", 0.8646, 0.1181, 0.4517], ["N", 0.7344, 0.0546, 0.3226], ["N", 0.1459, 0.1267, 0.4387], ["N", 0.493, 0.6768, 0.4447], ["Al", 0.7458, 0.8965, 0.6486], ["N", 0.3516, 0.3883, 0.4722], ["H", 0.5656, 0.9223, 0.2056], ["H", 0.7483, 0.9045, 0.2326], ["H", 0.2767, 0.7191, 0.2034], ["H", 0.9081, 0.9828, 0.2186], ["H", 0.55, 0.5306, 0.8921], ["H", 0.8389, 0.5377, 0.9177], ["H", 0.4795, 0.8862, 0.909], ["H", 0.1167, 0.7597, 0.8825]]}, "definitions": "The barrier for holes is the channel's valence edge less the insulator's, and that for electrons is the insulator's conduction edge less the channel's. By our own rule, the glass's valence edge passes over one filled level for every 20 anions, which in oxides usually puts it 0.2 to 0.7 eV under the highest, and with nitrogen can put it further. Its conduction edge passes over up to as many empty levels that are spread over fewer than ten atoms.", "run_times": ["r²SCAN and HSE06 on the channel in our DFT code, 2 runs (3 to 12 atoms): 24 to 45 s each on 16 vCPUs (AMD EPYC, Intel Xeon).", "melt, quench and vibrations of the glass with PET-MAD, 6 runs (124 atoms): 2,650 to 3,877 s each on 4 vCPUs (AMD EPYC).", "r²SCAN relaxation of the glass in our DFT code, 6 runs (124 atoms): 91 to 128 s each on 16 vCPUs (AMD EPYC, Intel Xeon).", "levels of the glass in our DFT code, once with HSE06 and twice with dielectric-dependent PBE0, 6 runs (124 atoms): 91 to 325 s each on 16 vCPUs (AMD EPYC).", "melt and quench of the film with PET-MAD, 16 runs (176 atoms): 1,138 to 3,242 s each on 4 vCPUs (AMD EPYC, Intel Xeon).", "relaxation of the sheet on the film with PET-MAD and D3, 16 runs (212 atoms): 374 to 795 s each on 4 vCPUs (AMD EPYC, Intel Xeon).", "r²SCAN+rVV10 relaxation of the stack in our DFT code, 16 runs (212 atoms): 62 to 147 s each on 16 vCPUs (AMD EPYC, Intel Xeon)."]}